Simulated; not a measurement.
{"formula": "Na2BaMg(PO4)2", "space_group": "P-3", "property": "Seebeck coefficient against doping and temperature", "of": {"carriers": "electrons"}, "method": {"name": "Boltzmann equation at a constant relaxation time, on HSE06's bands with spin–orbit coupling, as our own script fitted them to its levels and r²SCAN's", "program": "The DFT code and BoltzTraP2 26.3.1", "known_error": "In our only tests with gaps over 1 eV in r²SCAN, on three oxides and TiCoSb, whose gaps reach 2.2 eV, it fell short of all 14 measured coefficients, typically by a third."}, "notes": ["BoltzTraP2 interpolated the bands from 75 k-points that symmetry leaves distinct, and misses further points near the edges by about 2 meV.", "Each mass is that of one parabolic band with as many electrons and the same conductivity or Seebeck coefficient.", "The values without an axis are for grains of all orientations side by side.", "While one sign of carrier conducts, the coefficient depends on how the relaxation time changes with energy, and not on its length. The second set of values has scattering in proportion to the density of states, which in doped crystals missed measurements by more, nearly always falling short, and sometimes had the wrong sign.", "The highest power factor is sought among the dopings of 10¹⁷ to 10²¹ per cm³ that give the coefficient the carriers' own sign, and leave the Fermi level within 0.5 eV of the gap.", "Doping only moves the Fermi level in the static crystal's bands, which is crude at 10²¹ per cm³. Phonon drag and polarons are left out, and whether the crystal can be so doped or so heated isn't calculated.", "The remaining notes are on the crystal's structure and ground state.", "The gap in r²SCAN is typically 20 to 30% too narrow, by our tests."], "caution": "Some of these results are doubtful; see the notes after them.", "values": {"net_doping_per_cm3": [1e+18, 1e+19, 1e+20, 1e+21], "seebeck_coefficient_microvolt_per_K": {"300 K": [-393, -204, -64, null], "600 K": [-484, -288, -116, null], "900 K": [-536, -340, -157, null]}, "seebeck_coefficient_with_scattering_by_density_of_states_microvolt_per_K": {"300 K": [-344, -162, -42, null], "600 K": [-436, -243, -82, null], "900 K": [-488, -292, -116, null]}, "seebeck_coefficient_by_axis_microvolt_per_K": {"a": {"300 K": [-393, -204, -64, null], "600 K": [-484, -288, -116, null], "900 K": [-537, -340, -157, null]}, "c": {"300 K": [-394, -204, -64, null], "600 K": [-484, -288, -116, null], "900 K": [-536, -339, -156, null]}}, "conductivity_over_relaxation_time_1e18_per_ohm_m_s": {"300 K": [0.06, 0.6, 5.8, null], "600 K": [0.059, 0.59, 5.8, null], "900 K": [0.058, 0.58, 5.6, null]}, "conductivity_over_relaxation_time_by_axis_1e18_per_ohm_m_s": {"a": {"300 K": [0.06, 0.6, 5.8, null], "600 K": [0.059, 0.59, 5.7, null], "900 K": [0.058, 0.57, 5.6, null]}, "c": {"300 K": [0.061, 0.61, 5.9, null], "600 K": [0.06, 0.6, 5.8, null], "900 K": [0.058, 0.58, 5.7, null]}}, "fermi_level_above_the_conduction_band_bottom_eV": {"300 K": [-0.05, 0.02, 0.16, null], "600 K": [-0.16, -0.03, 0.15, null], "900 K": [-0.29, -0.1, 0.13, null]}, "conductivity_mass_in_electron_masses": {"300 K": [0.47, 0.47, 0.48, null], "600 K": [0.48, 0.48, 0.49, null], "900 K": [0.49, 0.49, 0.5, null]}, "seebeck_mass_in_electron_masses": {"300 K": [0.46, 0.46, 0.47, null], "600 K": [0.46, 0.46, 0.47, null], "900 K": [0.47, 0.47, 0.47, null]}, "highest_power_factor_over_relaxation_time_1e10_W_per_m_K2_s": {"300 K": 2.8, "600 K": 7.9, "900 K": 14}, "doping_at_that_power_factor_per_cm3": {"300 K": 3e+19, "600 K": 7e+19, "900 K": 1e+20}, "seebeck_coefficient_at_that_power_factor_microvolt_per_K": {"300 K": -130, "600 K": -136, "900 K": -136}, "gap_of_these_bands_eV": 7.09}, "structure": {"cell": {"a": 5.299, "c": 6.966}, "sites": [["Na", "2d", "1/3", "2/3", 0.3203], ["Ba", "1a", 0, 0, 0], ["Mg", "1b", 0, 0, 0.5], ["P", "2d", "1/3", "2/3", 0.7563], ["O", "2d", "1/3", "2/3", 0.9754], ["O", "6g", 0.1282, 0.3565, 0.678]], "relaxed_in": "r²SCAN", "starting_structure": "a measured one from the Crystallography Open Database"}, "ground_state": {"method": "r²SCAN", "program": "dft", "energy_above_hull_meV_per_atom": 0, "magnetic_order": "none"}, "notes_on_the_results": {"notes": ["The bands are r²SCAN's, corrected by a fit to HSE06's own levels at 46 k-points. Near the edges the fit misses a point that is left out of it by about 1 meV, on average.", "The bands have a gap of 7.09 eV, against a gap of 6.07 eV in r²SCAN with spin–orbit coupling.", "Within 0.3 eV of their bottom, the conduction bands have minima at Γ (one valley).", "A null Seebeck coefficient at one doping is where the Fermi level would lie over 0.5 eV beyond the gap, which wasn't calculated."]}, "run_times": {"this_property": ["r²SCAN+SOC single point with band energies, 4 runs (14 atoms, 72 k-points): from 8 s (bands at 8 k-points) to 21 s (bands at 63 k-points) on 16 vCPUs (AMD EPYC), summing to 55 s.", "Gaussian-process model of a hybrid's correction to the bands, 3 runs: 1 to 2 s each on 4 vCPUs, summing to 5 s.", "HSE06+SOC single point with band energies, 2 runs (14 atoms, 24 k-points, light settings): 95 s (bands at 21 k-points) and 1.7 min (bands at 17 k-points) on 16 vCPUs (AMD EPYC).", "BoltzTraP2, band interpolation and Boltzmann transport (14 atoms, 7 bands, 75 irreducible k-points): 5 s on 4 vCPUs (AMD EPYC).", "BoltzTraP2, band interpolation and search for valleys (14 atoms, 7 bands, 75 irreducible k-points): 2 s on 4 vCPUs (AMD EPYC).", "Together these used 68 vCPU-minutes."]}}